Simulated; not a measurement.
{"formula": "HoLu2N3", "space_group": "P-3m1", "property": "band gap", "method": {"name": "HSE06, without phonons or spin–orbit coupling", "program": "our DFT code", "known_error": "In our tests on six semiconductors with 4f electrons in the core, HSE06's gap was narrower than the measured one, mostly an edge of absorption, by 0.35 eV on average and by up to 0.6."}, "notes": ["Real 4f levels can lie within the gap, and absorb light below it.", "The remaining notes are on the crystal's structure and ground state.", "Ho is calculated as trivalent, with its 4f electrons held in the core, so their moment and levels are left out. Its PAW file is pslibrary's, regenerated with an added f projector that was set by agreement with VASP."], "structure": {"cell": {"a": 3.377, "c": 8.271}, "sites": [["Ho", "1a", 0, 0, 0], ["Lu", "2d", "1/3", "2/3", 0.3353], ["N", "1b", 0, 0, 0.5], ["N", "2d", "1/3", "2/3", 0.8293]], "relaxed_in": "r²SCAN", "starting_structure": "a calculated one from the Open Quantum Materials Database"}, "values": {"band_gap_eV": 0.86, "gap_type": "indirect", "valence_top_at": "Γ", "conduction_bottom_at": "M", "least_direct_gap_eV": 1.5, "least_direct_gap_at": "M"}, "ground_state": {"method": "r²SCAN", "program": "our DFT code", "energy_above_hull_meV_per_atom": 3, "band_gap_eV": 0.26, "magnetic_order_without_4f_moments": "none"}, "run_times": {"this_property": ["Our DFT code, HSE06 single point with band energies (6 atoms, 243 k-points, bands at 1 k-point): 47 s on 16 vCPUs (Intel Xeon)."]}}